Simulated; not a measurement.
{"formula": "Rb4PuF10", "space_group": "C2/m", "property": "electric field gradients and quadrupole couplings", "method": {"name": "r²SCAN+U (U = 1 eV on Pu)", "program": "dft", "known_error": "In our tests on 74 crystals, none a known magnet or with a U, 83 quadrupole couplings lay typically 10% from the measured ones, but small ones can be far off, and in four salts with nearly degenerate d orbitals Fe's Mössbauer splittings were mostly 1.6 to 3 times too large."}, "notes": ["The gradients are for atoms at rest. Vzz is the tensor's principal value of largest size. A coupling is the size of eQVzz/h, for the isotope's tabulated quadrupole moment Q (Stone, IAEA, INDC(NDS)-0833, 2021). A site's number counts its element's sites in the structure's order.", "Spin–orbit coupling is left out, which can move the gradients at and beside Pu. In our tests it moved some heavy elements' by next to nothing, and Bi's in Bi₂Se₃ by over half.", "The gradients are those of the magnetic state, whose order, uneven filling of the orbitals or slight distortion can give a site a gradient or an asymmetry that the structure's symmetry forbids. Where it makes a site's atoms differ, the largest is given. An NQR line leaves out the hyperfine field of that order, which would split it.", "The remaining notes are on the crystal's structure and ground state.", "With spin–orbit coupling a gap in r²SCAN+U is usually too narrow, so it needn't be nearer the real one than the gap without.", "r²SCAN+U can choose the wrong magnetic order, or give one to a crystal that really has none."], "caution": "The crystal's structure or ground state is in some doubt; see the notes after the results.", "values": {"sites": {"Rb1": {"Vzz_1e21_V_per_m2": -5.89, "asymmetry": 0.07, "Vzz_axis": "at 40° to its shortest bond (to F)", "isotope": "87Rb", "quadrupole_coupling_size_MHz": 19.0, "highest_NQR_line_MHz": 9.51}, "Rb2": {"Vzz_1e21_V_per_m2": 4.04, "asymmetry": 0.36, "Vzz_axis": "at 52° to its shortest bond (to F)", "isotope": "87Rb", "quadrupole_coupling_size_MHz": 13.1, "highest_NQR_line_MHz": 6.67}, "Pu": {"Vzz_1e21_V_per_m2": null}, "F1": {"Vzz_1e21_V_per_m2": 26.4, "asymmetry": 0.02}, "F2": {"Vzz_1e21_V_per_m2": 8.56, "asymmetry": 0.09}, "F3": {"Vzz_1e21_V_per_m2": 8.48, "asymmetry": 0.07}}}, "structure": {"cell": {"a": 13.898, "b": 6.002, "c": 9.672, "beta": 132.94}, "sites": [["Rb", "4i", 0.2221, 0, 0.8377], ["Rb", "4i", 0.3902, 0, 0.5898], ["Pu", "2a", 0, 0, 0], ["F", "4h", 0, 0.1669, 0.5], ["F", "8j", 0.074, 0.2099, 0.9069], ["F", "8j", 0.1605, 0.2073, 0.2373]], "relaxed_in": "r²SCAN+U (U = 1 eV on Pu)", "starting_structure": "a calculated one from the Alexandria database"}, "ground_state": {"method": "r²SCAN+U", "program": "dft", "energy_above_hull_meV_per_atom": 21, "magnetic_order": "antiferromagnetic", "kind_of_order_is_decided_in_this_method": false}, "notes_on_the_results": {"notes": ["In 10²¹ V/m², Vzz comes out as −2.39 (asymmetry 0.69) at Pu. That isn't given as a value, since the f shell may be partly filled, and this calculation can't be relied on for which of its orbitals are filled.", "The remaining notes are on the crystal's structure and ground state.", "The crystal's relaxation began in space group I4/m with 15 atoms in the primitive cell, and didn't keep that symmetry.", "The ground state's moments on plutonium are the spins alone, without the orbital moments that spin–orbit coupling brings. The real moments on plutonium, and their order, may be quite different, or they may vanish.", "The magnetic order is undecided, since the lowest states are too close to rank with confidence.", "The gap depends on the order: in r²SCAN+U and on the same k-points, another state, with a net moment of 4.0 μB per formula unit, has a gap that is 0.07 eV narrower.", "Against the structure on which the magnetic orders were first compared, the lowest one's relaxation strains the crystal by up to 3.2% and shifts atoms by up to 0.50 Å.", "The electrons with a U may settle in several states, and this is the lowest that a search found in this cell."]}, "run_times": {"this_property": ["r²SCAN+U single point with electric field gradients (30 atoms, 75 k-points, spin-polarised): 78 s on 16 vCPUs (Intel Xeon)."]}}